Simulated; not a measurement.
{"formula": "CsLuSe2", "space_group": "P6_3/mmc", "property": "band gap", "method": {"name": "HSE06, without phonons or spin–orbit coupling, but for the values that name the coupling", "program": "dft", "known_error": "In our tests on 150 semiconductors to which it gave 1 to 4 eV, HSE06 missed the measured gap by 0.3 eV on average, and was up to about 1 eV too narrow in ionic ones."}, "notes": ["The change that spin–orbit coupling makes to the gap is from HSE06 made self-consistent with it.", "In our tests on 16 gaps under 4 eV, HSE06 with the coupling was 0.2 eV narrower than measured on average, and it can be 1 eV narrower in an ionic crystal."], "structure": {"cell": {"a": 4.127, "c": 16.556}, "sites": [["Cs", "2c", "1/3", "2/3", 0.25], ["Lu", "2a", 0, 0, 0], ["Se", "4f", "1/3", "2/3", 0.5921]], "relaxed_in": "r²SCAN+rVV10", "starting_structure": "a calculated one, made by putting other elements into a structure from the Materials Project or the Crystallography Open Database and relaxing it with the learned potential PET-OMat"}, "values": {"band_gap_eV": 2.64, "gap_type": "indirect", "valence_top_at": "Γ", "conduction_bottom_at": "M", "least_direct_gap_eV": 3.36, "least_direct_gap_at": "Γ", "band_gap_with_spin_orbit_eV": 2.46, "least_direct_gap_with_spin_orbit_eV": 3.18}, "ground_state": {"method": "r²SCAN+rVV10", "program": "dft", "energy_above_hull_meV_per_atom": 0, "band_gap_eV": 2.14, "magnetic_order": "none"}, "run_times": {"this_property": ["HSE06 single point (8 atoms, 72 k-points): 31 s on 16 vCPUs (Intel Xeon).", "r²SCAN+SOC single point with band energies (8 atoms, 50 k-points, with a search for the band edges over many further k-points): 9 s on 16 vCPUs (Intel Xeon).", "HSE06 single point with band energies (8 atoms, 54 k-points, bands at 2 k-points): 35 s on 16 vCPUs (Intel Xeon).", "HSE06+SOC single point with band energies (8 atoms, 54 k-points, bands at 1 k-point): 2.5 min on 32 vCPUs (Intel Xeon).", "r²SCAN single point, 2 runs (8 atoms): 12 s (72 k-points) and 15 s (243 k-points) on 4 vCPUs (Intel Xeon).", "r²SCAN single point with band energies, 2 runs (8 atoms, 72 k-points): 11 s (bands at 8 k-points) and 21 s (bands at 47 k-points) on 4 vCPUs (Intel Xeon).", "Together these used 1.7 vCPU-hours."]}}